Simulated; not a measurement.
{"formula": "KSr2BiF8", "space_group": "I4/mmm", "property": "spin–orbit splittings at the band edges", "method": {"name": "r²SCAN with spin–orbit coupling", "program": "dft", "known_error": "In our tests on 11 semiconductors with no atom heavier than tellurium, r²SCAN's split-off energies were typically 5% under the measured ones (in Carrier and Wei, arXiv:cond-mat/0403409), while its gaps are usually too narrow, and its spin splittings have had only one test against measurement (Sakano et al., arXiv:1205.3005)."}, "notes": ["The bands, and so the gap, were made self-consistent with spin–orbit coupling, with no atom moved.", "The crystal has an inversion, which with time reversal keeps every level twofold, so no band's spins are split.", "Coordinates of k are in the reciprocal axes of the conventional cell.", "The remaining notes are on the crystal's structure and ground state.", "Without spin–orbit coupling, the gap in r²SCAN of a compound of Pb, Bi or Po can be far wider than the real one, as it is in PbTe and Bi₂Te₃.", "With spin–orbit coupling a gap in r²SCAN is usually too narrow, so it needn't be nearer the real one than the gap without."], "structure": {"cell": {"a": 5.855, "c": 11.368}, "sites": [["K", "2a", 0, 0, 0], ["Sr", "4d", 0, 0.5, 0.25], ["Bi", "2b", 0, 0, 0.5], ["F", "16m", 0.2312, 0.2312, 0.3746]], "relaxed_in": "r²SCAN", "starting_structure": "a calculated one, made by putting other elements into a structure from the Materials Project or the Crystallography Open Database and relaxing it with the learned potential PET-OMat"}, "values": {"r²SCAN_gap_without_the_coupling_eV": 6.07, "r²SCAN_gap_with_the_coupling_eV": 4.9, "valence_top_at": "zone-boundary point k = (0.5, 0.5, 0.5)", "conduction_bottom_at": "zone-boundary point k = (0, 0, 1)", "valence_spin_splitting_meV": 0, "valence_spin_splitting_coefficient_α_eV_Å": 0, "conduction_spin_splitting_meV": 0, "conduction_spin_splitting_coefficient_α_eV_Å": 0}, "ground_state": {"method": "r²SCAN", "program": "dft", "energy_above_hull_meV_per_atom": 9, "magnetic_order": "none"}, "notes_on_the_results": {"notes": ["Without the coupling, the conduction edge at the zone-boundary point k = (0.5, 0, 0.5) has three levels within 882 meV. With it, the second pair of levels there lies 1.86 eV higher than the first, and the third 2.53 eV higher. The closest fit to one threefold level has a split-off energy of 2.08 eV. That doesn't count as a value, since levels so far apart may be unrelated, and fit by chance.", "Without the coupling, the valence edge isn't a threefold level that lies clear of the other bands, so it gets no split-off energy."]}, "run_times": {"this_property": ["r²SCAN+SOC single point with band energies (12 atoms, 75 k-points, with a search for the band edges over many further k-points): 10 s on 16 vCPUs (AMD EPYC)."]}}